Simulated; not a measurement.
{"formula": "La2MgTiO6", "space_group": "P2_1/c", "property": "point defect", "of": {"defect": "Zr on La's site"}, "method": {"name": "DD-RSH-CAM supercell at one k-point, with the atoms held where r²SCAN left them after a search in PBEsol, and corrected for its size", "program": "Our DFT code for the hybrid's energies, with VASP 6.6.1 for the search and the defect's orbitals, our DFT code for the band gap and the permittivities, and pydefect 0.10.1 for the correction", "known_error": "Seventeen donors' levels were 0.19 eV from measured ones on average, but the six deeper than 0.1 eV were 0.4 off and the worst 1.7. Those checks against measurement, and any on this hybrid's levels in the notes, took its energies from VASP, and weren't repeated with our DFT code's, which are used here."}, "notes": ["Charges from +1 to −1 were calculated, in a supercell of 80 atoms whose images lie 11.1 Å apart. There, at one mean-value k-point, away from Γ, VASP relaxed eleven defect structures with PBEsol, and then, with r²SCAN, the best at each charge that the defect held. A relaxation stops, often at its first step in the second functional, once it is predicted to gain under 4 meV more in the first or 8 meV in the second, and that gain is counted. One that runs out of steps may have up to 50 meV left. The size correction (after Kumagai and Oba) uses a static permittivity of 30 to 33 by axis.", "Where Zr has a partly filled d or f shell, its levels are less sure, since its structures and spins come from semilocal functionals, and a hybrid too can misplace such a shell.", "Only the nearest neighbours are listed, so longer bonds may be left out.", "The remaining notes are on the crystal's structure and ground state.", "In a wide-gap oxide of Ti, V, Nb, Ta, Mo or W, the gap in r²SCAN is typically 0 to 15% below the measured edge of absorption, by our tests."], "caution": "Some of these results are doubtful; see the notes after them.", "structure": {"cell": {"a": 5.559, "b": 5.587, "c": 9.624, "beta": 125.19}, "sites": [["La", "4e", 0.2562, 0.032, 0.7495], ["Mg", "2a", 0, 0, 0], ["Ti", "2d", 0.5, 0, 0.5], ["O", "4e", 0.1795, 0.0172, 0.257], ["O", "4e", 0.2635, 0.7087, 0.0404], ["O", "4e", 0.3341, 0.2212, 0.0421]], "relaxed_in": "r²SCAN", "starting_structure": "a measured one from the Crystallography Open Database"}, "values": {"host_band_gap_eV": 6.23, "stable_charges": [1, 0], "further_charges_may_be_stable": true, "transition_levels": [{"charges": "+1/0", "above_valence_band_eV": 4.51, "below_conduction_band_eV": 1.73}]}, "ground_state": {"method": "r²SCAN", "program": "our DFT code", "energy_above_hull_meV_per_atom": 0, "magnetic_order": "none"}, "notes_on_the_results": {"notes": ["VASP then ran DD-RSH-CAM on four of the defect's structures and on the perfect cell, with the atoms held. Those are the states that were stable in r²SCAN or might become so, with any other spin that lay lowest in PBEsol but that neither of the two could hold, and the hybrid hasn't tested any other charge. The valence-band top is the perfect cell's highest level, moved by r²SCAN's step from its k-point to the true top, and the gap of 6.2 eV is DD-RSH-CAM's by our DFT code. DD-RSH-CAM's share of exact exchange falls from 100% at short range to 21% at long range, which is the inverse of the crystal's electronic permittivity, and is half way between at 0.3 Å. Where a band edge is made of d levels whose shell isn't full, DD-RSH-CAM's gap can be far too wide: by 1 to 3 eV in the monoxides from MnO to NiO (Liu et al., 2020, J. Phys.: Condens. Matter 32, 015502). In our tests it is 0.7 eV too wide in TiO₂, whose shell is empty, and in LiCoO₂, whose cobalt has no moment, it is 6.5 eV where HSE06 gives 4.2. Our DFT code then ran each of VASP's DD-RSH-CAM supercells again, with its own PAW files, starting from VASP's spins, and sought no other spin. The hybrid's energies and forces, the potentials for its size corrections and the perfect cell's levels are all our DFT code's. VASP's runs give only the shapes and heights of the defect's orbitals, which decide whether a state counts, and the atoms' shares of the spin.", "As the Fermi level rises through the gap, the defect's charge goes from +1 to 0. (+1/0) lies 4.51 eV above the valence-band top and 1.73 eV below the conduction-band bottom. No negative state was found to be stable in the gap (but no starting structure put a second electron into the first one's distortion).", "At a charge of +1, it has 8 O at 2.12 to 2.91 Å, where La had 8 O at 2.40 to 2.80 Å. At a charge of 0, with one unpaired electron and 96% of the atoms' spin on one Ti, it has 8 O at 2.10 to 2.92 Å, where La had 8 O at 2.40 to 2.80 Å.", "At a charge of −1, DD-RSH-CAM leaves a force of 1.5 eV/Å, net of any in the perfect cell, on an atom of a localised state that misses being stable by 0.26 eV, so that state might gain up to some tenths of an eV by relaxing. With self-interaction taken out, the study in r²SCAN traps an electron 0.98 eV from the conduction-band bottom, at a charge of 0. Methods can differ by half an eV or more on such a carrier, even on one structure."]}, "run_times": {"this_property": ["Our DFT code, r²SCAN DFPT permittivity and Born charges with their ground state (20 atoms, 36 k-points, further k-points of its own for the field's response): 30 s on 16 vCPUs (AMD EPYC).", "Our DFT code, RPA@r²SCAN dielectric matrix at one q-point with its ground state (20 atoms, 2 k-points, 1,019 empty bands, 150 eV screening cutoff): 25 s on 16 vCPUs (AMD EPYC).", "Our DFT code, DD-RSH-CAM single point (20 atoms, 24 k-points): 81 s on 16 vCPUs (AMD EPYC).", "Our DFT code, DD-RSH-CAM's screened stand-in single point with band energies (20 atoms, 24 k-points, bands at 3 k-points): 1.8 min on 16 vCPUs (AMD EPYC).", "Our DFT code, r²SCAN single point (20 atoms, 36 k-points): 18 s on 4 vCPUs (AMD EPYC).", "Our DFT code, HSE06 single point with band energies (20 atoms, 24 k-points, bands at 3 k-points): 62 s on 16 vCPUs (AMD EPYC).", "Our DFT code, r²SCAN single point with band energies (20 atoms, 72 k-points, bands at 4 k-points): 31 s on 4 vCPUs (AMD EPYC).", "Our DFT code, r²SCAN DFPT Γ-point phonons, permittivity and Born charges with their ground state (20 atoms, 36 k-points, further k-points of its own for the field's response): 52 s on 16 vCPUs (AMD EPYC).", "pydefect, finite-size charge corrections, 22 runs: 2 to 4 s each on 4 vCPUs, summing to 61 s.", "Our DFT code, DD-RSH-CAM single point of a supercell, 5 runs (80 atoms, 1 k-point): from 4.1 min to 51 min (spin-polarised) on 4 vCPUs (Intel Xeon), summing to 2.1 h.", "Its runs, timed or not, include those on the perfect crystal, and the semilocal search for the defect's structures."]}}